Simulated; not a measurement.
{"formula": "SrLa2IrO6", "space_group": "P2_1/c", "property": "surface energy and band edges", "of": {"face": "(1 0 -1)", "termination": "O, with O at 0.28 Å and O at 0.47 Å beneath it as cut"}, "method": {"name": "r²SCAN on a slab, with HSE06 for the band edges that are marked so", "program": "dft", "known_error": "Magnets with a gap are untested, and on ten faces of other crystals ionisation energies were on average 0.8 eV too low in r²SCAN and 0.4 eV off in HSE06, and up to 1.7 and 1.1 too low."}, "notes": ["The slab was started in the crystal's magnetic order, and no other was tried at the face.", "The band edges are the crystal's own, and leave out the face's states in the gap.", "The moments are sizes, for each element's outermost atoms, however deep those lie. Each is within a sphere whose radius is about 0.4 of its atom's shortest bond, so a change in that bond at the face changes the value by that alone.", "The cut breaks 11.8 La–O (2.36 to 2.87 Å), 3.9 Ir–O (2.00 Å) and 3.9 Sr–O (2.45 Å) bonds per nm², for the two new faces together.", "The slab's atoms weren't shaken in DFT, so any distortion that orders the orbitals at the face may have been missed. In our tests with a U on six faces whose ions have a choice of orbitals, shaking lowered two surface energies, by 12 and 23%.", "The slab is bare and stoichiometric. A learned potential (PET-OMat) chose its cut and starting positions, from which r²SCAN relaxed it, with its middle held. A reconstruction may have been missed.", "The remaining notes are on the crystal's structure and ground state.", "The ground state's band edges weren't searched for again with spin–orbit coupling, so its gap with that may be too wide. The ground state's two gaps alone don't show whether spin–orbit coupling has inverted the bands.", "With spin–orbit coupling a gap in r²SCAN is usually too narrow, unless the bands are inverted, so it needn't be nearer the real one than the gap without.", "The magnetic orders were compared without spin–orbit coupling, which is strong on Ir, and can change which is lowest.", "r²SCAN can choose the wrong magnetic order, or give one to a crystal that really has none."], "caution": "Some of these results are doubtful; see the notes after them.", "structure": {"cell": {"a": 5.729, "b": 6.09, "c": 10.166, "beta": 124.54}, "sites": [["La", "4e", 0.2287, 0.0588, 0.7445], ["Sr", "2a", 0, 0, 0], ["Ir", "2d", 0.5, 0, 0.5], ["O", "4e", 0.1578, 0.1684, 0.4495], ["O", "4e", 0.2657, 0.7224, 0.4259], ["O", "4e", 0.4006, 0.0655, 0.2737]], "relaxed_in": "r²SCAN", "starting_structure": "a guess, made by putting other elements into a known structure and scaling its cell", "slab": {"atoms": 120, "thickness_A": 17.2, "surface_cell": {"a": 6.09, "b": 16.75, "gamma": 90.0}}}, "values": {"surface_energy_J_per_m2": null, "ionisation_energy_eV": 3.51, "electron_affinity_eV": 3.15, "ionisation_energy_hse06_eV": 4.27, "electron_affinity_hse06_eV": 2.65, "gap_at_face_eV": 0.16, "empty_surface_states_below_conduction_bottom_eV": 0.2, "tensile_surface_stress_averaged_over_directions_N_per_m": 1.7, "outer_atoms_move_out_from_slab_middle_A": {"O": -0.29}, "moment_within_spheres_of_topmost_atoms_μB": {"Ir": 0.42}, "their_moment_within_spheres_in_the_crystal_μB": {"Ir": 0.49}}, "ground_state": {"method": "r²SCAN", "program": "dft", "energy_above_hull_meV_per_atom": 75, "magnetic_order": "antiferromagnetic"}, "notes_on_the_results": {"notes": ["Relaxed in a learned potential, the crystal would itself distort in this face's cell. That may have lowered the surface energy by up to 0.11 J/m², so it isn't given as a value. The slab's free planes may have distorted too, so its other values are less sure.", "The surface stress isn't converged with thickness: a thinner slab gives 1.4 N/m.", "The values leave out spin–orbit coupling, which takes the crystal's gap from 0.36 to 0.25 eV, and can move both band edges. If it inverts the bands, the real face may have states that cross the gap.", "The remaining notes are on the crystal's structure and ground state.", "Without a U, the gap in r²SCAN of a compound with moments on an open d shell can be several times too narrow.", "Spin–orbit coupling takes the ground state's largest spin moment from 0.49 to 0.26 μB."]}, "run_times": {"this_property": ["The learned potential PET-OMat, first guess at the structure, which DFT may not use (40 atoms): 17 s on 4 vCPUs (AMD EPYC).", "The learned potential PET-OMat, screening and relaxations of candidate slabs, 5 runs: from 1.9 min (at most 96 atoms, 1 face) to 10 min (at most 200 atoms, 9 faces) on 16 vCPUs (Intel Xeon), summing to 21 min.", "r²SCAN relaxation in a fixed cell, 6 runs (spin-polarised, cell with vacuum): from 2.7 min (80 atoms, 9 k-points, 8 steps) to 14 min (80 atoms, 24 k-points, 9 steps) on 16 vCPUs, summing to 46 min.", "r²SCAN relaxation in a fixed cell (120 atoms, 24 k-points, spin-polarised, cell with vacuum, 15 steps): 18 min on 32 vCPUs (Intel Xeon).", "r²SCAN single point, 10 runs (spin-polarised): from 21 s (40 atoms, 60 k-points) to 5.6 min (120 atoms, 10 k-points, cell with vacuum) on 16 vCPUs, summing to 25 min.", "r²SCAN single point (120 atoms, 54 k-points, spin-polarised, cell with vacuum): 16 min on 32 vCPUs (Intel Xeon).", "r²SCAN single point with band energies, 4 runs (spin-polarised): from 24 s (40 atoms, 12 k-points, bands at 1 k-point) to 6.6 min (120 atoms, 10 k-points, bands at 14 k-points, cell with vacuum) on 16 vCPUs, summing to 13 min.", "r²SCAN single point with band energies (120 atoms, 54 k-points, bands at 14 k-points, spin-polarised, cell with vacuum): 15 min on 32 vCPUs (Intel Xeon).", "HSE06 single point with band energies (40 atoms, 12 k-points, bands at 2 k-points, spin-polarised): 2.2 min on 32 vCPUs (Intel Xeon).", "HSE06 single point, 2 runs (80 atoms, spin-polarised, cell with vacuum): 11 min (4 k-points) and 13 min (3 k-points) on 16 vCPUs (Intel Xeon).", "Together these used 62 vCPU-hours.", "These runs were for 3 cuts of its faces together."]}}